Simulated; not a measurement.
{"formula": "Ca2Mn2C2N", "space_group": "C2/m", "property": "electric field gradients and quadrupole couplings", "method": {"name": "r²SCAN", "program": "dft", "known_error": "In our tests on 74 crystals, none a known magnet or with a U, 83 quadrupole couplings lay typically 10% from the measured ones, but small ones can be far off, and in four salts with nearly degenerate d orbitals Fe's Mössbauer splittings were mostly 1.6 to 3 times too large."}, "notes": ["The gradients are for atoms at rest. Vzz is the tensor's principal value of largest size. A coupling is the size of eQVzz/h, for the isotope's tabulated quadrupole moment Q (Stone, IAEA, INDC(NDS)-0833, 2021).", "The gradients are those of the magnetic state, whose order, uneven filling of the orbitals or slight distortion can give a site a gradient or an asymmetry that the structure's symmetry forbids. Where it makes a site's atoms differ, the largest is given. An NQR line leaves out the hyperfine field of that order, which would split it.", "The remaining notes are on the crystal's structure and ground state.", "r²SCAN can give a metal moments that are too large, or that the real one lacks, and can choose the wrong order."], "caution": "Some of these results are doubtful; see the notes after them.", "structure": {"cell": {"a": 10.396, "b": 3.359, "c": 6.237, "beta": 123.46}, "sites": [["Ca", "4i", 0.4338, 0, 0.6759], ["Mn", "4i", 0.1988, 0, 0.0822], ["C", "4i", 0.2024, 0, 0.7629], ["N", "2a", 0, 0, 0]], "relaxed_in": "r²SCAN", "starting_structure": "a calculated one from the Alexandria database"}, "values": {"sites": {"Ca": {"Vzz_1e21_V_per_m2": 2.62, "asymmetry": 0.61, "isotope": "43Ca", "quadrupole_coupling_size_MHz": 2.58, "highest_NQR_line_MHz": 0.531}, "Mn": {"Vzz_1e21_V_per_m2": 4.06, "asymmetry": 0.33, "Vzz_axis": "at 45° to its shortest bond (to N)", "isotope": "55Mn", "quadrupole_coupling_size_MHz": 32.4, "highest_NQR_line_MHz": 9.53}, "C": {"Vzz_1e21_V_per_m2": -1.24, "asymmetry": 0.93}, "N": {"Vzz_1e21_V_per_m2": -1.1, "asymmetry": 0.69, "isotope": "14N", "quadrupole_coupling_size_MHz": 0.545, "highest_NQR_line_MHz": 0.503}}}, "ground_state": {"method": "r²SCAN", "program": "dft", "energy_above_hull_meV_per_atom": 63, "magnetic_order": "antiferromagnetic"}, "notes_on_the_results": {"notes": ["By Löwdin's projections, Mn's d orbitals hold 5.67 electrons, and dxy + dx²−y² − (dxz + dyz)/2 − dz² is +0.09, with z along the axis of Vzz. These counts move charge from anions to cations, so they compare only between sites with like neighbours, and to about 0.03 electron. A positive imbalance makes Vzz more positive, but uneven p orbitals, which aren't counted, often outweigh it.", "At Ca, C and N, a coarser mesh of k-points may change the gradient by up to a quarter, or by 0.04 × 10²¹ V/m² where it is small.", "Where the asymmetry is near 1, Vzz's sign and axis say little."]}, "run_times": {"this_property": ["r²SCAN single point with electric field gradients, 2 runs (14 atoms, spin-polarised): 46 s (540 k-points) and 81 s (1,080 k-points) on 16 vCPUs (AMD EPYC).", "r²SCAN single point (14 atoms, 540 k-points, spin-polarised): 59 s on 16 vCPUs (AMD EPYC).", "Together these used 50 vCPU-minutes."]}}